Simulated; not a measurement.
{"step": "cyclo[CH(SiH2)CHCHCHCH]* → (Cp)* + SiH2*", "abbreviations": {"Cp": "cyclopentadienyl, C5H5"}, "face": "NiSi(111)", "about": "Part of a network of reactions for the thermal atomic layer deposition of NiSi on itself. The slab was cut from the crystal at rev-vdW-DF2's lattice (a = 5.156, b = 3.364, c = 5.600 Å), and is 8.2 Å thick, with its lowest 57% of atoms held and Ni and Si outermost. In rev-vdW-DF2 it had the lowest surface energy, by only 1 to 3%, of 39 endings of 9 low-index faces that aren't polar, each in its smallest cell, at chemical potentials midway between those of the film's equilibria with its two neighbouring solids. In rev-vdW-DF2's tests of this slab with Cl, CO and an adatom, a finer k-mesh than the energies' moved an energy of adsorption by up to 0.01 eV (0.8%), a wider cell (where the site was the same) by 0.009 eV (0.7%), and more held layers by 0.03 eV (2.3%), where the percentages are of those energies' mean size.", "method": "Plane-wave PAW DFT in our DFT code. rev-vdW-DF2 made the structures and vibrations, from starts that learned potentials proposed, and r²SCAN+rVV10, optB88-vdW and RPBE are single points on those structures. optB88-vdW is close kin to rev-vdW-DF2, so their agreement shows little, and RPBE has no dispersion, so it binds large fragments too weakly. A star marks what is adsorbed. Each fragment is alone in its cell on a clean face, where a film that grows is crowded and rough. Energies are electronic, with no zero-point energy unless they say so. The slab is Ni42Si48, with its lowest 51 atoms held, in a cell of 1.16 nm² by 25 Å, with a dipole correction. Its k-mesh is 2×2 shifted for structures and 3×3 shifted for energies, which are extrapolated from a Gaussian smearing of 0.2 eV. Each energy had a search for lower electronic states. rev-vdW-DF2's also tested for a magnet, and the other methods have spin only where it found one. Wavenumbers are with the slab held still, so by the reduced mass the stretch of a bond to one of its atoms is too low, by up to about half where that atom is much the lighter. Reactants and products are each at their lowest found, and apart, from runs that aren't among those timed here. Atoms count as bonded within 1.22 times the sum of their covalent radii plus 0.1 Å, and hollows of different stacking aren't told apart.", "search": "The learned potential PET-MAD began 18 scans and 40 guesses with the bonds half made, and refined the lowest, which it also tried at 24 other places. Another learned potential climbed from 32 copies of the lowest tops. DFT tried 1 of the lowest paths, and a lower one may exist. Moves between sites and conformers are taken to be faster than the step. One calculator jumped between all these structures, which is the likely cause of any warning on its trajectory's energy.", "known_errors": ["Against 15 barriers of small molecules on Ru, Rh, Ir and NiAl, derived from measurements (three are those of functionals that match molecular beams, one of them RPBE), the mean absolute error was 0.41 eV (46% of the mean size) in rev-vdW-DF2, 0.50 (55%) in r²SCAN+rVV10, 0.35 (39%) in optB88-vdW and 0.16 (18%) in RPBE. On average rev-vdW-DF2 put the 7 from the gas 0.56 eV (77%) too low, the 5 splittings on the surface 0.29 eV (31%) too low and the 3 recombinations 0.28 eV (22%) too high. In rev-vdW-DF2, 29 differences between them of over 0.2 eV (0.87 on average) were 58% off, and 86% had the right sign. So rev-vdW-DF2 missed our pass mark (0.2 eV and 25%, with differences under 50% off and 85% right in sign). RPBE met it. Trends between faces are barely tested. No measured case had a halogen, a precursor or a large ligand, or was on Mo or a silicide.", "A random 162 steps were searched again on PET-MAD alone, about three times as hard and from another seed. In rev-vdW-DF2 its top was over 0.1 eV lower (about 14% of a typical barrier) in 24, and that much higher in 11. Only 10 of the lower ones were converged saddles that lead to the products, and those were at most 0.5 eV lower.", "As a test of the program alone, VASP made r²SCAN+rVV10 single points on the same structures for 1099 steps of smaller fragments without spin. Its barriers differed from our DFT code's by a mean 0.004 eV (0.6% of their mean size), and by at most 0.03."], "outcome": "The top is a saddle that was converged on DFT's forces, with a negative curvature along its mode. DFT relaxations from its two sides gave the structures before and after it. Those could stop at 0.05 eV/Å, so either may be a shelf and no true minimum.", "top_above_the_reactants_eV": {"rev-vdW-DF2": 0.39, "r²SCAN+rVV10": 0.41, "optB88-vdW": 0.34, "RPBE": 0.29, "range": "0.12 eV, 34% of their mean size (0.07 eV without RPBE)"}, "reaction_energy_eV": {"rev-vdW-DF2": -0.32, "r²SCAN+rVV10": -0.38, "optB88-vdW": -0.38, "RPBE": -0.51, "range": "0.19 eV, 48% of their mean size (0.06 eV without RPBE)", "signs": "agree"}, "rates": {"about": "By transition-state theory, at kT/h over the highest in free energy of the top and the two sides, with no tunnelling, diffusion or count of equivalent paths. Where two fragments meet, a constant is per site, and is to be multiplied by both coverages. The adsorbate's atoms vibrate harmonically on a rigid slab, with imaginary modes and those under 50 cm⁻¹ raised to that, which understates the entropy of what is loosely bound.", "°C": [200, 300, 400], "forward": {"rev-vdW-DF2_zero_point_change_to_the_top_eV": 0.0, "rev-vdW-DF2_prefactor_over_the_top_at_300_°C_per_s": "1.7e+13", "log10_rate_constant_per_s": {"rev-vdW-DF2": [9.0, 9.8, 10.3], "r²SCAN+rVV10": [8.9, 9.7, 10.2], "optB88-vdW": [9.6, 10.3, 10.8], "RPBE": [10.1, 10.7, 11.1], "range": [1.2, 1.0, 0.9], "range_without_RPBE": [0.7, 0.6, 0.6]}}, "backward": {"rev-vdW-DF2_zero_point_change_to_the_top_eV": 0.0, "rev-vdW-DF2_prefactor_over_the_top_at_300_°C_per_s": "5.7e+12", "log10_rate_constant_per_s": {"rev-vdW-DF2": [5.1, 6.4, 7.4], "r²SCAN+rVV10": [4.3, 5.8, 6.8], "optB88-vdW": [5.1, 6.4, 7.4], "RPBE": [4.3, 5.8, 6.8], "range": [0.8, 0.6, 0.6], "range_without_RPBE": [0.8, 0.6, 0.6]}}}, "in_rev-vdW-DF2": {"apart": {"cyclo[CH(SiH2)CHCHCHCH]*": "Si to 1 Ni; C to 1 Si (×3); C to 1 Ni and 1 Si", "(Cp)*": "C to 1 Si (×3)", "SiH2*": "Si to 2 Si"}, "along_the_path": {"before": {"eV_against_the_top_on_the_structures_mesh": -0.02, "parting_Si1–C4_Å": 2.09, "bonded": "Si to 1 Ni and 1 Si; C to 1 Si (×3)"}, "top": {"eV_against_the_top_on_the_structures_mesh": 0.0, "parting_Si1–C4_Å": 2.36, "bonded": "Si to 1 Ni and 1 Si; C to 1 Si (×3)"}, "after": {"eV_against_the_top_on_the_structures_mesh": -1.08, "parting_Si1–C4_Å": 4.13, "bonded": "Si to 2 Ni and 3 Si; H to 1 Si; C to 1 Si (×3)"}}, "at_the_top": {"bonds_to_the_slab_Å": {"Si1–Ni(s)": [2.19], "Si1–Si(s)": [2.71], "C6–Si(s)": [1.97], "C8–Si(s)": [1.92], "C10–Si(s)": [2.02]}, "own_bonds_Å": {"Si1–H2": 1.51, "Si1–H3": 1.5, "Si1–C4": 2.36, "C4–C6": 1.52, "C6–C8": 1.56, "C8–C10": 1.56, "C4–C12": 1.38, "C10–C12": 1.47}, "bader_charge_e": -1.33, "bader_charges_e": {"Si1": 1.63, "C4": -0.19, "C6": -0.56, "C8": -0.59, "C10": -0.5, "C12": -0.04}, "work_function_eV": {"clean": 4.92, "with_it": 4.09}, "d_band_centre_of_the_bonded_atoms_when_clean_eV": -2.02, "largest_move_of_a_slab_atom_Å": 0.37, "wavenumbers_cm-1": "86i 77 127 179 228 300 301 340 407 441 568 614 650 661 720 748 797 857 874 917 923 962 993 1002 1016 1068 1096 1158 1207 1225 1301 1450 2066 2086 2893 2975 2987 3087 3107", "structure_Å": "Si1 0.00 0.00 1.79; H2 0.96 0.85 2.58; H3 -0.02 -1.31 2.53; C4 -2.11 0.51 2.71; H5 -1.97 -0.27 3.46; C6 -3.20 0.44 1.65; H7 -4.06 -0.17 1.98; C8 -3.57 1.94 1.47; H9 -4.33 2.24 2.22; C10 -2.24 2.67 1.80; H11 -2.34 3.73 2.08; C12 -1.66 1.81 2.84; H13 -0.95 2.15 3.59; Si(s) 0.97 -1.41 -0.31; Ni(s) -0.43 0.48 -0.30; Si(s) -2.60 -0.18 -0.12; Si(s) -4.35 2.26 -0.26; Si(s) -1.21 2.72 0.07"}}, "notes": ["Past the top further bonds part, to give (Cp)* + SiH* + H*, so the path doesn't end at the equation's products, and any backward rate follows only from detailed balance."], "run_times": ["a search for a fragment's poses with the learned potential PET-MAD (103 atoms): 709 s on 16 vCPUs (AMD EPYC).", "a search for a step's saddles with the learned potential PET-MAD (103 atoms): 1,091 s on 16 vCPUs (AMD EPYC).", "rev-vdW-DF2 search for a saddle and its ends in our DFT code, with the learned potential PET-MAD choosing the steps, 2 runs (103 atoms): 422 to 639 s each on 16 vCPUs (AMD EPYC, Intel Xeon).", "rev-vdW-DF2 relaxation of a slab in our DFT code (90 atoms): 40 s on 16 vCPUs (AMD EPYC).", "rev-vdW-DF2 single point on a slab in our DFT code, with a search for lower electronic states, 3 runs (90 to 103 atoms): 27 to 376 s each on 16 vCPUs (AMD EPYC).", "r²SCAN+rVV10 single point on a slab in our DFT code, with a search for lower electronic states, 2 runs (90 to 103 atoms): 126 to 214 s each on 16 vCPUs (AMD EPYC).", "optB88-vdW single point on a slab in our DFT code, with a search for lower electronic states, 2 runs (90 to 103 atoms): 44 to 70 s each on 16 vCPUs (AMD EPYC).", "RPBE single point on a slab in our DFT code, with a search for lower electronic states, 2 runs (90 to 103 atoms): 29 to 63 s each on 16 vCPUs (AMD EPYC).", "searches for saddles and their ends with a learned potential, and not DFT (103 atoms): 8 s on one shared H100.", "rev-vdW-DF2 force constants of an adsorbate by finite differences in our DFT code, 3 runs (103 atoms): 521 to 623 s each on 16 vCPUs (AMD EPYC)."]}